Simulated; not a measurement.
{"formula": "SrCeO3", "space_group": "Pnma", "property": "effective masses", "method": {"name": "r²SCAN without spin–orbit coupling or phonons, as the bare bands' conductivity masses, averaged over each edge's carriers at 300 K", "program": "The DFT code and BoltzTraP2 26.3.1"}, "notes": ["A carrier's mass is the harmonic mean over directions.", "The distance to the next band is the least at one k-point, among the states within 0.1 eV of the edge.", "A density-of-states mass gives the effective density of states at 300 K, and can lie under the conductivity mass where a band isn't parabolic.", "Values are capped at 50 mₑ. A heavier mass is only rough, and the interpolation's noise can make it far too light.", "The remaining notes are on the crystal's structure and ground state.", "The gap in r²SCAN is typically 20 to 30% too narrow, by our tests."], "caution": "Some of these results are doubtful; see the notes after them.", "values": {"electron_mass_mₑ": "over 50", "electron_masses_by_direction_mₑ": {"along b": "over 50", "along a": "over 50", "along c": "over 50"}, "electron_density_of_states_mass_mₑ": 45, "effective_density_of_conduction_states_at_300_K_per_cm3": 7.5e+21, "conduction_bottom_at": "Γ", "distance_to_the_next_conduction_band_eV": 0.0, "hole_mass_mₑ": 3.4, "hole_masses_by_direction_mₑ": {"along c": 3.1, "along b": 3.4, "along a": 3.6}, "hole_density_of_states_mass_mₑ": 5.2, "effective_density_of_valence_states_at_300_K_per_cm3": 3e+20, "valence_top_at": "Γ", "distance_to_the_next_valence_band_eV": 0.0}, "structure": {"cell": {"a": 6.172, "b": 8.599, "c": 6.008}, "sites": [["Sr", "4c", 0.0479, 0.25, 0.4864], ["Ce", "4a", 0, 0, 0], ["O", "4c", 0.4542, 0.25, 0.6083], ["O", "8d", 0.2015, 0.5585, 0.7009]], "relaxed_in": "r²SCAN", "starting_structure": "a calculated one from the Materials Project"}, "ground_state": {"method": "r²SCAN", "program": "dft", "energy_above_hull_meV_per_atom": 21, "magnetic_order": "none"}, "notes_on_the_results": {"notes": ["Electrons, whose edge lies at Γ: 130 mₑ along b, 200 along a and 290 along c, with a harmonic mean of 190. Their density-of-states mass, with all bands and valleys, is 44.8 mₑ. At the edge's own wavevector, the next band lies 0.03 eV higher. Among the states within 0.1 eV of the edge, that vertical distance falls to zero.", "The conduction band may be cerium's 4f, which r²SCAN misplaces.", "The remaining notes are on the crystal's structure and ground state.", "Learned potentials relaxed some other structures of this formula and put them higher, and DFT didn't calculate them, so one may still be lower."], "on_the_method": {"known_error": "We have no test on bands as narrow as its electrons' and holes', whose masses depend strongly on the functional, and whose real carriers often hop as small polarons."}}, "run_times": {"this_property": ["r²SCAN single point with band energies, 5 runs (20 atoms, 36 k-points): from 11 s (bands at 42 k-points) to 46 s (bands at 320 k-points) on 16 vCPUs (AMD EPYC), summing to 2.5 min.", "BoltzTraP2, band interpolation and Boltzmann transport (20 atoms, 28 bands, 505 irreducible k-points): 10 s on 4 vCPUs (AMD EPYC).", "Together these used 40 vCPU-minutes."]}}